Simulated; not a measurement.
{"formula": "HfVO4", "space_group": "I4_1md", "property": "refractive index and optical absorption", "method": {"name": "r²SCAN+U by independent particles, moved to HSE06's gap, without excitons, local fields, phonons or spin–orbit coupling", "program": "dft", "known_error": "We have no test on magnets, and in our tests on 54 other crystals with direct gaps over 1.2 eV, it missed the refractive index measured below the gap by 3% on average."}, "notes": ["HSE06 can hold up moments and open a false gap in a compound that is really a metal, as many with one d electron or a mixed valence are.", "The onsets share the error of HSE06's gap. In our tests on seven magnetic oxides of Ti or V, HSE06's gap was 0.9 to 2.2 eV wider than the measured one.", "Coordinates of k are in the reciprocal axes of the conventional cell.", "The remaining notes are on the crystal's structure and ground state.", "r²SCAN+U can choose the wrong magnetic order, or give one to a crystal that really has none.", "A U can give moments to a compound with one d electron that really has none, as it does the metal SrVO₃, and VO₂, whose ions really pair."], "caution": "Some of these results are doubtful; see the notes after them.", "values": {"refractive_index_at_long_wavelengths": 2.3, "electronic_permittivity": 5.31, "refractive_index_at_589_nm": 2.42, "refractive_index_at_589_nm_by_polarisation": {"across c": 2.44, "along c": 2.38}, "birefringence_at_long_wavelengths": 0.035, "birefringence_at_589_nm": 0.054, "abbe_number": null, "onset_of_direct_absorption_at_1_per_μm_eV": 2.6, "onset_above_band_gap_eV": 0.14, "onset_of_direct_absorption_at_10_per_μm_eV": 3.97, "direct_absorption_at_589_nm_per_μm": 0, "efficiency_of_an_ideal_solar_cell_0.5_μm_thick_by_direct_absorption_percent": 10.2}, "structure": {"cell": {"a": 6.593, "c": 6.208}, "sites": [["Hf", "4a", 0, 0, 0], ["V", "4a", 0, 0, 0.4952], ["O", "8b", 0, 0.1908, 0.2673], ["O", "8b", 0, 0.2122, 0.7525]], "relaxed_in": "r²SCAN+U (U = 1 eV on V)", "starting_structure": "a calculated one from the Alexandria database"}, "ground_state": {"method": "r²SCAN+U", "program": "dft", "energy_above_hull_meV_per_atom": 84, "magnetic_order": "ferromagnetic"}, "notes_on_the_results": {"notes": ["Every transition is moved up by 1.50 eV, which makes the least direct gap 2.46 eV, as in HSE06. That is also its band gap.", "The transition across r²SCAN+U's least direct gap, at the zone-boundary point k = (0.5, 0, 0.5), is forbidden or nearly so: its Kane energy 2|p|²/m is under 0.01 eV. No transition at that point up to 3.0 eV higher has a mean Kane energy of 1 eV.", "The polarisations' onsets lie close together: their spread, from where one reaches 1 per μm to where all do, is 0.03 eV.", "Up to 9 eV, the mean ε₂, smoothed by 0.1 eV, has peaks of 0.66 at 2.9 eV and 6.9 at 5.1 eV.", "The mean index rises by 0.1402 from 656 to 486 nm, for an Abbe number of 10.1, which doesn't count, since the crystal absorbs at or near those wavelengths.", "Sunlight (AM1.5G) offers 6.7 mA/cm² above the band gap of 2.46 eV, of which a film 500 nm thick on a mirror, with no reflection at its front, absorbs 5.2. With only the radiative loss of a perfect absorber with that gap, a film's efficiency would be 10.2%. That is as uncertain as the absorption near the edge.", "The shift exceeds the gap that it corrects, so the strength of the absorption near the edge is uncertain. Where that absorption is strong, the index is uncertain too, even at long wavelengths. In a magnet one shift for all transitions is crude, and those within an ion's own shell, which colour many such crystals, are missing.", "The remaining notes are on the crystal's structure and ground state.", "Another structure of this formula, one from Alexandria in space group C2/m, lies 36 meV per atom below the crystal."]}, "run_times": {"this_property": ["HSE06 single point with band energies (12 atoms, 4×4×4 k-mesh, bands at 1 k-point, spin-polarised): 23 s on 16 vCPUs (AMD EPYC).", "r²SCAN+U single point with independent-particle optics (12 atoms, 256 k-points, 116 bands, k·p interpolation between the k-points, spin-polarised): 1.8 min on 4 vCPUs (AMD EPYC).", "r²SCAN+U single point with independent-particle optics (12 atoms, 256 k-points, 1 k-point for the optics, 36 empty bands, spin-polarised): 74 s on 4 vCPUs (AMD EPYC).", "Together these used 18 vCPU-minutes."]}}